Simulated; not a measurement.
{"property": "XPS core-level shifts at a defect", "host": "wurtzite GaN", "formula": "GaN", "space_group": "P6_3mc", "defect": "Li on a site of Ga next to O on a site of N", "symbol": "Li_Ga–O_N(-1)", "charge": -1, "series": ["Core-level shifts of Li in wurtzite GaN", "Core-level shifts of O in wurtzite GaN", "Core-level shifts of the host's atoms around a guest on a site of Ga next to O on a site of N in wurtzite GaN"], "method": "Every value is calculated by DFT, and not measured, in the plane-wave PAW program VASP 6.6.1. The cell has 156 sites, on a lattice from r²SCAN in our DFT code, with one mean-value k-point, a cutoff of 410 eV, a finer grid for the density than usual and the PAW files Ga_d_GW, Li_GW, N and O. The start is the lowest state of this charge in an earlier search of many sites, shapes and spins, in r²SCAN and HSE06. Its relaxation is in the meta-GGA r²SCAN, as a closed shell. That state's bonds, charges and core levels are used to choose at most three atoms, within 5.5 Å of the defect. On that structure, r²SCAN, the screened hybrid HSE06 and the GGA PBEsol give each one's binding energy as the difference of two total energies (ΔSCF), without and with a whole core hole. Its electron leaves the cell, the valence electrons relax, and the atoms and the other core electrons are held. The hole has no spin, and there is no spin–orbit coupling. Such an energy holds a constant of the PAW file, so only its shift is given, from a reference in the same supercell. Our own code aligns each cell with the perfect one by its far atoms' core levels, and takes out the potential of a charged defect's images, as Kumagai and Oba's point charges (Phys. Rev. B 89, 195205) in the crystal's calculated static permittivity. Bader charges are from critic2, with the smooth valence density summed in the whole density's basins, so they can differ from all-electron ones. The warm-ups start from neutral atoms' density, which in a charged cell draws a harmless warning from VASP's mixer (BRMIX).", "definitions": "A positive shift is to a higher binding energy. It's that between two peaks of one sample, with one Fermi level, in the limit of few defects. A defect that moves the Fermi level also moves all the peaks together, which isn't counted. A charged defect's own potential is counted, with no screening by free carriers or by a nearby defect of the other sign. The initial-state part is from the Kohn–Sham core level in the ground state, and the screening part is the rest, which is negative where the electrons screen the hole better than at the reference. The final state is the one that an SCF with a closed shell reached, and there are no satellites, widths or intensities. Few atoms lie beside a dilute defect, so a shift doesn't show that its peak could be seen. A small v is a vacancy.", "lab_check": "This method missed its lab check, whose mark was a mean miss of 25%. On 36 shifts of a host's atom with one or two known bonds changed, r²SCAN's mean miss was 0.63 eV, or 56% of the measured shifts' mean size (59% in HSE06 and 52% in PBEsol). Of the 34 that were measured at 0.3 eV or more, it gave 33 the right sign and 1 almost no shift, but it gave the smaller shift of Si–H in silicon the wrong sign. All are lines of O, C, Si, Ge or As, so no metal's line was checked, and none was measured at a lone defect in a bulk crystal. They are of the same bond at a surface, at an interface or in a film, where its strain, screening and charge differ. Our shift was too large in 13 of the 14 where our defect was charged (mostly O–H), and too small in 15 of the 22 where it was neutral. On 6 shifts between two forms of a guest, mostly in heavily doped or implanted samples, r²SCAN's mean miss was 2.55 eV (89%), with every sign right. Most of that miss is from two shifts in SiO₂ between forms of opposite charge, which it made about 2.5 times too large.", "known_error": "In our tests in r²SCAN, a cell about twice as large moved 35 shifts at 16 charged defects by a mean 0.02 eV (1.5% of their mean size) and at most 0.08, and 12 shifts at 6 neutral ones by a mean 0.04 eV (6%) and at most 0.15, at a deep defect in silicon. A cutoff of 600 eV with harder PAW files for the light elements moved 20 shifts by a mean 0.01 eV (0.7%). Like atoms' core levels in the perfect cells differ by up to 0.04 eV, and mostly by under 0.01, so a shift of under 0.1 eV means little. Searching 61 defects again, with three times the random moves, found a lower state at 7 of their 183 stable charges (4%).", "lines": [{"line": "Li 1s", "atom": "Li1", "which": "the defect's own Li", "neighbours_in_r²SCAN": "3 N at 2.00 to 2.01 Å and 1 O at 2.12 Å", "Bader_charge_in_r²SCAN_e": 0.84, "against": "the line of Li_Ga(-2) in the same crystal", "shift_eV": {"r²SCAN": 0.93, "HSE06": 0.96, "PBEsol": 0.9}, "agreement_between_methods": "The three methods agree on the sign. They span 0.06 eV, or 6% of their mean size.", "parts_in_r²SCAN_eV": {"initial_state": 0.83, "screening": 0.1}, "alignment_and_images_included_in_r²SCAN_eV": 0.33, "reference_sites_in_r²SCAN": [{"neighbours": "4 N at 2.03 to 2.04 Å", "Bader_charge_e": 0.83}]}, {"line": "O 1s", "atom": "O2", "which": "the defect's own O", "neighbours_in_r²SCAN": "3 Ga at 1.94 to 1.95 Å and 1 Li at 2.12 Å", "Bader_charge_in_r²SCAN_e": -1.33, "against": "the line of O_N(+1) in the same crystal", "shift_eV": {"r²SCAN": -1.27, "HSE06": -1.3, "PBEsol": -1.23}, "agreement_between_methods": "The three methods agree on the sign. They span 0.07 eV, or 6% of their mean size.", "parts_in_r²SCAN_eV": {"initial_state": -1.51, "screening": 0.24}, "alignment_and_images_included_in_r²SCAN_eV": -0.74, "reference_sites_in_r²SCAN": [{"neighbours": "4 Ga at 2.03 to 2.04 Å", "Bader_charge_e": -1.32}]}, {"line": "Ga 2p", "atom": "Ga5", "which": "the Ga whose bonds the defect changes most, or one of several such, which is on or near a site of its own, 2.0 Å from the nearest part of the defect", "neighbours_in_r²SCAN": "3 N at 1.92 to 1.93 Å and 1 O at 1.95 Å", "Bader_charge_in_r²SCAN_e": 1.66, "against": "the line of Ga in the perfect crystal", "shift_eV": {"r²SCAN": 0.07, "HSE06": 0.08, "PBEsol": 0.05}, "agreement_between_methods": "The three methods agree that it's within 0.1 eV of zero. They span 0.03 eV.", "parts_in_r²SCAN_eV": {"initial_state": -0.03, "screening": 0.1}, "alignment_and_images_included_in_r²SCAN_eV": -0.41, "reference_sites_in_r²SCAN": [{"neighbours": "4 N at 1.95 Å", "Bader_charge_e": 1.61}]}], "structure_in_r²SCAN": {"shape": "One Li lies on a 4-fold site of Ga, with 3 N at 2.00 to 2.01 Å and 1 O at 2.12 Å. One O lies on a 4-fold site of N, with 3 Ga at 1.94 to 1.95 Å and 1 Li at 2.12 Å. Those two atoms are 2.12 Å apart.", "largest_force_eV_per_Å": 0.02, "triplet_above_the_closed_shell_at_this_structure_and_k_point_eV": 3.01, "nearest_and_most_shifted_atoms": {"columns": "atom, x, y and z (Å from the defect's middle), Bader charge (e), and initial-state shift (eV; Ga 2p, Li 1s, N 1s and O 1s) from its own site in the perfect crystal, or for one of the defect's own atoms from its reference", "rows": ["Li1 0.868 0.500 0.345 +0.84 +0.83", "O2 -0.868 -0.500 -0.345 -1.33 -1.51", "Ga3 -2.373 0.506 0.353 +1.66 -0.02", "Ga4 -0.749 -2.305 0.354 +1.66 -0.02", "Ga5 -0.745 -0.428 -2.290 +1.66 -0.03", "N6 2.487 -0.470 -0.315 -1.65 -1.48", "N7 0.838 2.387 -0.316 -1.65 -1.48", "N8 0.836 0.482 2.355 -1.65 -1.44", "N9 -2.344 -3.190 -0.295 -1.62 -0.17", "N10 -3.936 -0.435 -0.296 -1.62 -0.18", "N11 -2.342 0.486 -2.879 -1.62 -0.16", "N12 -0.748 -2.270 -2.880 -1.62 -0.16", "Ga13 2.406 3.214 0.335 +1.61 -0.66", "Ga14 3.989 0.472 0.334 +1.61 -0.65", "Ga15 2.403 -0.413 2.910 +1.61 -0.64", "Ga16 0.843 2.287 2.912 +1.61 -0.65", "Ga17 -0.708 3.230 0.339 +1.61 -0.63"]}, "references": {"Li_Ga(-2)": "One Li lies on a 4-fold site of Ga, with 4 N at 2.03 to 2.04 Å.", "O_N(+1)": "One O lies on a 4-fold site of N, with 4 Ga at 2.03 to 2.04 Å."}, "primitive_cell_Å": ["3.1839 0.0000 0.0000", "-1.5920 2.7574 0.0000", "0.0000 0.0000 5.1846"], "supercell_matrix": [[3, -1, 1], [-2, -3, 2], [1, -2, -2]], "nearest_image_Å": 12.6}, "run_times": ["r²SCAN relaxation in VASP, with core levels and a triplet's single point, 3 runs (156 atoms): 1,032 to 1,779 s each on 16 vCPUs (Intel Xeon).", "r²SCAN relaxation of the perfect cell in VASP, with core levels (156 atoms): 701 s on 16 vCPUs (AMD EPYC).", "r²SCAN single point in VASP, and its Bader charges in critic2, 4 runs (156 atoms): 462 to 937 s each on 16 vCPUs (AMD EPYC, Intel Xeon).", "r²SCAN single points without a core hole and with each, in VASP, from a semilocal warm-up, 5 runs (156 atoms): 970 to 1,822 s each on 16 vCPUs (AMD EPYC).", "HSE06 single point without a core hole, in VASP, from a semilocal warm-up, 4 runs (156 atoms): 2,531 to 3,015 s each on 16 vCPUs (AMD EPYC, Intel Xeon).", "HSE06 single point with a core hole, in VASP, from a semilocal warm-up, 7 runs (156 atoms): 1,786 to 3,822 s each on 16 vCPUs (AMD EPYC, Intel Xeon).", "PBEsol single points without a core hole and with each, in VASP, from a semilocal warm-up, 5 runs (156 atoms): 486 to 1,056 s each on 16 vCPUs (AMD EPYC, Intel Xeon).", "PBEsol single point without a core hole, in VASP, from a semilocal warm-up (156 atoms): 181 s on 16 vCPUs (Intel Xeon)."]}